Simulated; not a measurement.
{"title": "Selective deposition: the packing of a layer of HexSH [hexanethiol] on bare Cu(111)", "series": [{"series": "Selective deposition: a layer of HexSH [hexanethiol] on each surface", "what_changes": "the surface"}, {"series": "Selective deposition: a layer of each inhibitor on bare Cu(111)", "what_changes": "the inhibitor"}], "layer": "a layer of C₆H₁₃S from HexSH, held by S–Cu bonds", "equation": "HexSH → C₆H₁₃S* + ½ H₂", "notation": "A star marks what is bound to the surface.", "method": {"slab": "The slab was cut from the bulk crystal, with 4 atomic layers. The lowest 2 are held at the bulk's places. Its pattern was then repeated in a wider cell. For this record DFT relaxed all but the 54 held atoms of the slab's 108 (Cu₁₀₈), in a periodic cell of 13.08 by 13.08 Å at 120° (1.48 nm²) that is 30 Å high.", "dft": "Plane-wave PAW DFT, with a cutoff of 510 eV (around which the plane waves fade out), a 2×2 mesh of k-points shifted from Γ by 0.5 and 0.5 of a step, Gaussian smearing of 0.2 eV and a dipole correction. Each gas is one molecule in a box, at the same cutoff. Structures were converged on r²SCAN+rVV10's own forces, nearly always to 0.04 eV/Å, and to 0.1 unless a doubt says otherwise, by our optimiser, in which a learned potential only chooses the next point. Each energy is then a single point with a search for lower electronic states, magnetic ones included. The values in optB88-vdW, rev-vdW-DF2 and RPBE are such single points on r²SCAN+rVV10's structures, and not those methods' own minima or saddles. RPBE has no dispersion term, so can put a state that dispersion binds, as it does a large adsorbed molecule, far too high.", "form": "Its form is the product of a first reaction on the clean face: scission of its S–H bond. Our rule on r²SCAN+rVV10's rates picked it as the likeliest to last, of the forms that were calculated. The hydrogen that it leaves on the face is taken to go as H₂, with no barrier calculated. The fragment may well go on to lose more, which this layer leaves out.", "search": "Molecules were added one at a time, from 981 starts in all, which the potential PET-MAD (PET-MAD-S 1.6, learned from r²SCAN without spin), with D3(BJ) added, relaxed and ranked. The molecules could change their sites, and evenly spaced starts were tried too. The best were also annealed from 450 K with a second learned potential. At each listed coverage DFT took a few steps from the best few of each search, and relaxed the lowest. A lower packing may exist."}, "known_errors": ["This method's transition states missed our check against measurements: r²SCAN+rVV10 put 18 of 19, mostly of small molecules on silicon and metals, lower against the gas than experiments do, and was off by 0.38 eV on average (76% of their mean size, or 3.7 decades in a rate at 250 °C), and rev-vdW-DF2 by 0.30 eV (59%). A second check judged r²SCAN+rVV10's mean errors by pass marks that we fixed beforehand. Its measurements are mostly of small molecules, and its desorptions mostly of weakly bound ones, near 200 K. The 55 free-energy barriers to desorption from metals were 22% off, mostly too high, which passes, but is no better than guessing one value for all (rev-vdW-DF2 was 30% off, mostly too low, and misses). Without Au and Ag r²SCAN+rVV10's error is 32%, which would miss. The 31 on bare oxides and graphite were 18% off, which passes (rev-vdW-DF2 was 29% off, and misses). The 20 prefactors of desorption were 1.5 decades off, mostly too high, which only just passes, but is no better than guessing one value for all. The 16 free-energy barriers to a first reaction on metals were 26% off, mostly too low, which misses (rev-vdW-DF2 was 26% off, mostly too low, and misses). The 14 free-energy barriers to a layer's decomposition on metals were 51% off, mostly too high, which misses, and is no better than guessing one value for all (rev-vdW-DF2 was 50% off, and misses). The worst was four times too high, in a perfect layer that left its fragments no free site, and 3 more layers gave no value. The 10 chances that a precursor reacts at a collision were 4.2 decades off, too high in 8, which misses, and is no better than guessing one value for all (rev-vdW-DF2 was 4.0 decades off, too high in 8, and misses). About half of those references are our estimates from the dose that saturates a face, whereas the calculation is for its best site. The 12 chances that H₂ or CH₄ reacts at a collision with a metal were 1.6 decades off, too high in 12, which passes (rev-vdW-DF2 was 1.0 decades off, too high in 10, and passes). The 43 full layers' densities were 27% off, which misses. On metals the outcome was right for 42 of 43 molecules that react on heating, and 18 of 27 that leave whole, which misses. Another 5 of its slowest cases hadn't ended. No rate was checked for a precursor of Mo, Ru or Hf, on a native oxide, or for any precursor on a layer.", "Of 30 random early layers that were searched again, twice as hard and from another seed, 28 (nine on conductors) were compared in r²SCAN+rVV10, as the other two had since been given another form. The full layer's count changed in 10 (36%), by one molecule in seven and by two in three, so its density is rough. At the same coverage the mean energy of adding moved by 0.05 eV on average (4% of its mean size), either way. The first molecule's moved by over 0.1 eV in five, and by 0.69 eV (32%) at most.", "Every molecule takes one form, that of the first on the clean face, and counts only if it lies about as close to the face as that. Later reactions, such as further bonds to the face or cross-links, are left out, as are the barriers to adding each molecule. The cell holds a whole number of molecules, so the density comes in steps of 0.67 per nm². A real layer has disorder and gaps that so small a cell can't show.", "Energies are electronic ones, extrapolated to no smearing, with no zero-point, thermal or entropy terms and no spin–orbit coupling. They hold for this slab and coverage, and the slab's size wasn't varied for this case.", "These are calculated steps on ideal slabs, and no forecast of whether or where a film grows, even where the methods agree. A rule that we built on such steps called 22 of 50 published cases of selective deposition rightly (44%), where always saying “no selectivity” gets 25."], "coverages": {"about": "An energy of adding is the equation's, for each molecule that was added since the row before, and is negative where that is favourable. Heights are those of each molecule's top atom above the clean face's four highest heavy atoms. The hidden share and the widest opening (a circle's diameter) are of the molecules' van der Waals spheres, seen from straight above. The spacing is the mean distance to the nearest molecule's foot. Charges are Bader's, for each molecule's largest fragment. All but the energies are r²SCAN+rVV10's.", "in_order": [{"molecules": 0, "per_nm2": 0.0, "dipole_e_Å": 0.01, "work_function_eV": 4.94}, {"molecules": 1, "per_nm2": 0.7, "energy_of_adding_eV": {"r²SCAN+rVV10": -1.84, "rev-vdW-DF2": -1.42, "optB88-vdW": -1.51, "RPBE": -0.01}, "bonds_to_the_face": {"S–Cu": {"for_each_molecule": 3.0, "mean_Å": 2.26}}, "heights_Å": [4.4], "spacing_Å": 13.1, "hidden_share": 0.29, "widest_opening_Å": 8.1, "charge_e": -0.4, "dipole_e_Å": 0.6, "work_function_eV": 4.22}, {"molecules": 2, "per_nm2": 1.3, "bonds_to_the_face": {"S–Cu": {"for_each_molecule": 3.0, "mean_Å": 2.28}}, "heights_Å": [4.4, 4.5], "spacing_Å": 5.0, "hidden_share": 0.58, "widest_opening_Å": 4.0, "charge_e": -0.43, "dipole_e_Å": 0.9, "work_function_eV": 3.86}, {"molecules": 3, "per_nm2": 2.0, "bonds_to_the_face": {"S–Cu": {"for_each_molecule": 2.0, "mean_Å": 2.27}}, "heights_Å": [4.5, 4.5, 4.5], "spacing_Å": 4.4, "hidden_share": 0.89, "widest_opening_Å": 1.1, "charge_e": -0.42, "dipole_e_Å": 0.85, "work_function_eV": 3.92}, {"molecules": 4, "per_nm2": 2.7, "bonds_to_the_face": {"S–Cu": {"for_each_molecule": 2.0, "mean_Å": 2.26}}, "heights_Å": [4.5, 4.5, 7.4, 7.5], "spacing_Å": 4.7, "hidden_share": 0.94, "widest_opening_Å": 1.0, "charge_e": -0.4, "dipole_e_Å": 0.9, "work_function_eV": 3.85}, {"molecules": 5, "per_nm2": 3.4, "bonds_to_the_face": {"S–Cu": {"for_each_molecule": 2.4, "mean_Å": 2.33}}, "heights_Å": [4.6, 7.4, 7.4, 7.7, 7.7], "spacing_Å": 4.3, "hidden_share": 0.97, "widest_opening_Å": 1.1, "charge_e": -0.39, "dipole_e_Å": 0.96, "work_function_eV": 3.78}, {"molecules": 6, "per_nm2": 4.0, "bonds_to_the_face": {"S–Cu": {"for_each_molecule": 2.0, "mean_Å": 2.26}}, "heights_Å": [7.5, 7.5, 7.5, 7.9, 7.9, 7.9], "spacing_Å": 4.4, "hidden_share": 1.0, "widest_opening_Å": 0.0, "charge_e": -0.38, "dipole_e_Å": 0.96, "work_function_eV": 3.78}, {"molecules": 7, "per_nm2": 4.7, "bonds_to_the_face": {"S–Cu": {"for_each_molecule": 2.6, "mean_Å": 2.32}}, "heights_Å": [8.9, 8.9, 8.9, 9.0, 9.0, 9.0, 9.5], "spacing_Å": 4.4, "hidden_share": 1.0, "widest_opening_Å": 0.3, "charge_e": -0.39, "dipole_e_Å": 1.2, "work_function_eV": 3.48}, {"molecules": 8, "per_nm2": 5.4, "bonds_to_the_face": {"S–Cu": {"for_each_molecule": 2.8, "mean_Å": 2.32}}, "heights_Å": [9.0, 9.2, 9.4, 9.7, 9.8, 9.9, 9.9, 10.0], "spacing_Å": 4.0, "hidden_share": 1.0, "widest_opening_Å": 0.0, "charge_e": -0.39, "dipole_e_Å": 1.32, "work_function_eV": 3.33}, {"molecules": 9, "per_nm2": 6.1, "is": "the full layer", "bonds_to_the_face": {"S–Cu": {"for_each_molecule": 3.0, "mean_Å": 2.31}}, "heights_Å": [10.5, 10.5, 10.5, 10.5, 10.5, 10.5, 10.5, 10.5, 10.5], "spacing_Å": 4.4, "hidden_share": 0.98, "widest_opening_Å": 0.4, "charge_e": -0.42, "dipole_e_Å": 1.63, "work_function_eV": 2.95}, {"molecules": 10, "per_nm2": 6.7, "is": "one more than the full layer", "bonds_to_the_face": {"S–Cu": {"for_each_molecule": 2.9, "mean_Å": 2.32}}, "heights_Å": [10.4, 10.5, 10.5, 10.5, 10.5, 10.5, 10.5, 10.5, 10.5, 10.6], "spacing_Å": 3.6, "hidden_share": 0.99, "widest_opening_Å": 0.4, "charge_e": -0.41, "dipole_e_Å": 1.56, "work_function_eV": 3.03}]}, "full_layer": {"criterion": "By our own criterion the layer is full once further molecules would each gain over 1.3 eV less than the first, on average. That is, roughly and within bounds of our own, how much more weakly a molecule could bind and still be taken up and stay at 200 °C.", "molecules": 9, "per_nm2": 6.1, "count_by_each_method_among_the_listed_coverages": {"r²SCAN+rVV10": 9, "rev-vdW-DF2": 9, "optB88-vdW": 9, "RPBE": 9}}, "values": [{"quantity": "the energy of adding the first molecule", "eV": {"r²SCAN+rVV10": -1.84, "rev-vdW-DF2": -1.42, "optB88-vdW": -1.51, "RPBE": -0.01}, "agreement": "The slab's 3 methods with dispersion agree on the sign, and span 0.42 eV, or 23% of r²SCAN+rVV10's value."}, {"quantity": "the mean energy of adding a molecule, up to the full layer", "eV": {"r²SCAN+rVV10": -1.75, "rev-vdW-DF2": -1.44, "optB88-vdW": -1.63, "RPBE": 0.17}, "agreement": "The slab's 3 methods with dispersion agree on the sign, and span 0.31 eV, or 18% of r²SCAN+rVV10's value. RPBE, without dispersion, has the opposite sign to r²SCAN+rVV10."}], "notes": ["On a 3×3 mesh of k-points, r²SCAN+rVV10 moves the first molecule's energy by -0.02 eV (1%).", "On a 3×3 mesh of k-points, r²SCAN+rVV10 moves the full layer's mean energy by +0.00 eV (0%)."], "structure": {"about": "The full layer as r²SCAN+rVV10 relaxed it, in Å, without the hydrogens on carbon. The vacuum lies along +z.", "cell_in_the_plane": [[13.08, 0.0], [-6.54, 11.33]], "molecules": ["C 3.40 9.23 21.74; C 2.99 9.92 20.45; C 3.43 9.17 19.20; C 3.02 9.86 17.90; C 3.47 9.10 16.66; C 3.07 9.77 15.37; S 3.65 8.78 13.92", "C 7.75 1.68 21.74; C 7.35 2.37 20.45; C 7.79 1.62 19.20; C 7.38 2.31 17.90; C 7.83 1.54 16.66; C 7.42 2.22 15.37; S 8.01 1.22 13.92", "C -3.13 5.43 21.74; C -3.54 6.13 20.45; C -3.10 5.37 19.20; C -3.51 6.07 17.90; C -3.06 5.30 16.66; C -3.47 5.99 15.37; S -2.89 4.99 13.92", "C -5.32 9.20 21.74; C -5.72 9.90 20.45; C -5.29 9.15 19.20; C -5.69 9.85 17.91; C -5.25 9.08 16.66; C -5.64 9.77 15.37; S -5.07 8.77 13.92", "C -0.95 1.66 21.74; C -1.36 2.35 20.45; C -0.92 1.60 19.20; C -1.33 2.29 17.91; C -0.88 1.53 16.66; C -1.29 2.21 15.37; S -0.71 1.22 13.92", "C 1.21 5.46 21.74; C 0.82 6.15 20.45; C 1.24 5.39 19.20; C 0.85 6.09 17.90; C 1.28 5.31 16.66; C 0.90 6.01 15.37; S 1.47 5.00 13.92", "C -0.97 9.23 21.74; C -1.37 9.93 20.45; C -0.94 9.17 19.20; C -1.33 9.86 17.90; C -0.90 9.09 16.66; C -1.29 9.78 15.37; S -0.72 8.77 13.92", "C -3.15 13.01 21.74; C -3.54 13.71 20.45; C -3.12 12.94 19.20; C -3.51 13.64 17.90; C -3.08 12.87 16.66; C -3.46 13.56 15.37; S -2.89 12.55 13.92", "C 5.58 5.46 21.74; C 5.17 6.15 20.45; C 5.61 5.39 19.20; C 5.20 6.08 17.90; C 5.65 5.32 16.66; C 5.24 6.00 15.37; S 5.83 5.00 13.92"], "atoms_of_the_face_that_they_are_bonded_to": "Cu -1.42 5.07 12.15; Cu -1.46 2.52 12.15; Cu 0.67 3.76 12.15; Cu 2.94 5.07 12.15; Cu 0.76 1.29 12.15; Cu 2.90 2.52 12.15; Cu 5.03 3.76 12.15; Cu 7.30 5.07 12.15; Cu -5.82 10.08 12.15; Cu 2.85 -0.02 12.15; Cu 5.12 1.29 12.15; Cu 7.26 2.52 12.15; Cu 9.39 3.76 12.15; Cu -3.60 8.84 12.15; Cu -1.46 10.08 12.15; Cu 7.21 -0.02 12.15; Cu 9.48 1.29 12.15; Cu -3.64 6.30 12.15; Cu -1.51 7.53 12.15; Cu 0.76 8.84 12.15; Cu 2.90 10.08 12.15; Cu 11.57 -0.02 12.15; Cu 0.72 6.30 12.15; Cu 2.85 7.53 12.15; Cu 5.12 8.84 12.15; Cu 5.08 6.30 12.15; Cu 7.21 7.53 12.15"}, "run_times": ["search for a layer's packing with the learned potential PET-MAD and D3(BJ), 10 runs (128 to 308 atoms): 320 to 2,342 s each on 32 vCPUs (AMD EPYC, Intel Xeon).", "r²SCAN+rVV10 relaxation, with the learned potential PET-MAD choosing the steps, 3 runs (108 to 268 atoms): 82 to 647 s each on 16 vCPUs (AMD EPYC).", "r²SCAN+rVV10 single point, with a search for lower electronic states, 13 runs (108 to 308 atoms): 1,151 to 2,380 s each on 16 vCPUs (AMD EPYC, Intel Xeon).", "anneals by molecular dynamics, and relaxations with a learned potential, and not DFT, 10 runs (128 to 308 atoms): 133 to 236 s each on one shared H100.", "r²SCAN+rVV10 start of a relaxation, with the learned potential PET-MAD choosing the steps, 50 runs (128 to 308 atoms): 179 to 836 s each on 16 vCPUs (AMD EPYC, Intel Xeon).", "r²SCAN+rVV10 relaxation of a molecule in the DFT code, with the learned potential PET-MAD choosing the steps, 2 runs (2 to 21 atoms): 13 to 70 s each on 8 vCPUs (AMD EPYC).", "r²SCAN+rVV10 single point of a molecule in the DFT code, with a search for lower electronic states, 2 runs (2 to 21 atoms): 14 to 70 s each on 8 vCPUs (AMD EPYC).", "search for a layer's weakest molecule with the learned potential PET-MAD and D3(BJ) (288 atoms): 144 s on 16 vCPUs (AMD EPYC).", "rev-vdW-DF2 single point, with a search for lower electronic states, 12 runs (108 to 308 atoms): 541 to 2,417 s each on 16 vCPUs (AMD EPYC, Intel Xeon).", "optB88-vdW single point, with a search for lower electronic states, 12 runs (108 to 308 atoms): 494 to 1,716 s each on 16 vCPUs (AMD EPYC, Intel Xeon).", "RPBE single point, with a search for lower electronic states, 12 runs (108 to 308 atoms): 584 to 1,248 s each on 16 vCPUs (AMD EPYC, Intel Xeon).", "rev-vdW-DF2 single point of a molecule in the DFT code, with a search for lower electronic states, 2 runs (2 to 21 atoms): 14 to 48 s each on 8 vCPUs (AMD EPYC).", "optB88-vdW single point of a molecule in the DFT code, with a search for lower electronic states, 2 runs (2 to 21 atoms): 14 to 50 s each on 8 vCPUs (AMD EPYC).", "RPBE single point of a molecule in the DFT code, with a search for lower electronic states, 2 runs (2 to 21 atoms): 7 to 26 s each on 8 vCPUs (AMD EPYC).", "r²SCAN+rVV10 single point, with a search for lower electronic states, 3 runs (108 to 288 atoms): 780 to 1,647 s each on 32 vCPUs (AMD EPYC, Intel Xeon)."]}